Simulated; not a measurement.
{"formula": "Na2Li5Sn4", "space_group": "R-3m", "property": "plasma frequency and Fermi velocity", "method": {"name": "r²SCAN", "program": "The DFT code and BoltzTraP2 26.3.1", "known_error": "In our tests on 28 metals, its plasma frequencies missed the measured ones by 13% in the median and were mostly too high, most of all in the magnets Fe and FeSn, at 1.7 and 2.6 times the measured."}, "notes": ["BoltzTraP2 interpolated the bands from 352 irreducible k-points. The sums over the Fermi surface are at 300 K, without spin–orbit coupling. The plasma frequency is Drude's, unscreened. All electrons are taken to have one mean free path λ, which isn't calculated. Correlations that make electrons heavier are left out."], "caution": "The crystal's structure or ground state is in some doubt; see the notes after the results.", "values": {"plasma_frequency_eV": 2.92, "rms_fermi_velocity_1e5_m_per_s": 6.18, "resistivity_times_mean_free_path_1e-16_ohm_m2": 36.6, "lowest_plasma_frequency_eV": 0.75, "highest_plasma_frequency_eV": 3.54, "resistivity_times_mean_free_path_along_best_axis_1e-16_ohm_m2": 25.0, "resistivity_times_mean_free_path_along_worst_axis_1e-16_ohm_m2": 489}, "structure": {"cell": {"a": 4.922, "c": 73.059}, "sites": [["Na", "6c", 0, 0, 0.0462], ["Na", "6c", 0, 0, 0.244], ["Li", "6c", 0, 0, 0.2018], ["Li", "6c", 0, 0, 0.2852], ["Li", "6c", 0, 0, 0.323], ["Li", "6c", 0, 0, 0.4399], ["Li", "6c", 0, 0, 0.477], ["Sn", "6c", 0, 0, 0.1198], ["Sn", "6c", 0, 0, 0.1594], ["Sn", "6c", 0, 0, 0.3616], ["Sn", "6c", 0, 0, 0.3996]], "relaxed_in": "r²SCAN", "starting_structure": "a measured one from the Crystallography Open Database"}, "ground_state": {"method": "r²SCAN", "program": "dft", "energy_above_hull_meV_per_atom": 88, "magnetic_order": "none"}, "notes_on_the_results": {"notes": ["The plasma frequency is 3.54 eV in the ab plane and 0.75 along c, with a root mean square of 2.92. On their own k-mesh, these sums have 0.20 states per eV and atom at the Fermi level.", "The resistivity times λ is 25.0 × 10⁻¹⁶ Ω m² in the ab plane and 489 along c, with a harmonic mean of 36.6.", "The remaining notes are on the crystal's structure and ground state.", "The crystal's relaxation moved far from the starting structure.", "Its volume ends 11% larger than in the measured structure from which it began, which is beyond the usual error."]}, "run_times": {"this_property": ["r²SCAN single point with band energies, 7 runs (22 atoms, 121 k-points): from 10 s (bands at 24 k-points) to 51 s (bands at 320 k-points) on 16 vCPUs (AMD EPYC), summing to 3.9 min.", "BoltzTraP2, band interpolation and Boltzmann transport, 4 runs (22 atoms, 11 bands): from 5 s (24 irreducible k-points) to 6 s (352 irreducible k-points) on 4 vCPUs (AMD EPYC), summing to 22 s.", "Together these used 63 vCPU-minutes."]}}